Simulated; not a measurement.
{"material": "amorphous Ca₀.₇Nb₀.₃O₁.₄₅ on InGaP₂", "family": "amorphous insulators on silicon, germanium and other cubic channels", "design": {"channel": "InGaP2", "host": "Ca", "guest": "Nb", "share": 0.3, "nitrogen": 0}, "what": "one cell of amorphous Ca₀.₇Nb₀.₃O₁.₄₅", "formula": "Ca28Nb12O58", "method": "Quenched from the melt with the learned potential PET-MAD, which also gave the vibrations, and relaxed with its cell in r²SCAN (our DFT code). The gap with vibrations is from one snapshot, so its difference from the gap at rest is noisy. A gap is at Γ. It passes over one filled level for every 20 anions, and up to as many empty ones that are spread over fewer than ten atoms. Our DFT code is version 0.2.0, and VASP is version 6.6.1, in our patched build r10. PET-MAD gives forces in two ways, as the gradient of its energy and by a quicker direct prediction, which needn't agree with it. This cell was quenched with the gradient, and the glasses in the method's own check against measurements with the direct forces. The optical permittivity is from r²SCAN in VASP.", "check_against_measurements": {"summary": "This method failed its check, against internal photoemission from one group on 12 channels and photoemission from seven groups on silicon. Between channels, a change in the insulator's conduction edge over the channel's valence edge was 0.68 eV off (root mean square), where 0.5 was allowed and predicting no change gives 0.70. A change of insulator was 0.69 eV off for electrons, against 0.64, and 0.87 for holes, against 0.92. Without silica, both were about twice as far off as predicting no change. Against internal photoemission, the conduction edges of insulators other than silica lay 0.5 eV too low on silicon, on average, and 0.5 eV too high on germanium. Barriers for holes were 0.7 eV too high on average, and Al₂O₃'s and HfO₂'s on silicon 0.9 to 2.3 eV too high. Nine of the alloy channels weren't compared, SiGe among them. The channel's gap, which the barrier for electrons subtracts, is unchecked, as are the density, the permittivity and the bonds.", "properties": {}}, "caveats": ["By our own rule, a cell is partly crystallised if its cations' strongest Bragg peak is over half a perfect crystal's. Glassy ones have 0.15 to 0.4 of it, and some lie between.", "The hybrid's gaps of these glasses can miss those of real films by about 2 eV either way. Silica's is 9.9 eV against a measured 8.9 (Afanas'ev and Stesmans, 2000)."], "quench_ps": 13.8, "partly_crystallised": false, "density_g_cm3": 3.573, "optical_permittivity_zz": 3.4, "gap_ev": {"r2scan": 4.027, "hse06": 5.067, "dielectric_dependent_pbe0": 6.213, "dielectric_dependent_pbe0_with_vibrations": 5.93}, "cations": {"Ca": {"anions_around": 5.964, "median_bond_angstrom": 2.38}, "Nb": {"anions_around": 5.083, "median_bond_angstrom": 1.929}}, "largest_force_left_ev_angstrom": 0.019, "structure_from_learned_potential": {"lattice_angstrom": [[11.385, 0.0, 0.0], [0.0, 11.385, 0.0], [0.0, 0.0, 11.385]], "sites_fractional": [["Ca", 0.7801, 0.0441, 0.1425], ["O", 0.9174, 0.9985, 0.5181], ["O", 0.3785, 0.3026, 0.1878], ["Nb", 0.5574, 0.5604, 0.9308], ["Ca", 0.0292, 0.7899, 0.8628], ["Ca", 0.0586, 0.0862, 0.6736], ["Nb", 0.924, 0.3161, 0.1459], ["Ca", 0.7542, 0.8285, 0.8475], ["O", 0.9812, 0.473, 0.4306], ["O", 0.0498, 0.242, 0.5395], ["O", 0.0424, 0.4398, 0.1829], ["Ca", 0.7695, 0.9002, 0.4016], ["O", 0.6166, 0.7652, 0.4048], ["Nb", 0.3548, 0.3194, 0.0108], ["O", 0.6847, 0.4755, 0.0045], ["Ca", 0.4825, 0.3447, 0.7024], ["Ca", 0.9994, 0.8162, 0.1832], ["O", 0.3388, 0.3706, 0.8514], ["Ca", 0.265, 0.5565, 0.7712], ["Nb", 0.2686, 0.8436, 0.6996], ["O", 0.8057, 0.8619, 0.2054], ["O", 0.9222, 0.6815, 0.0037], ["Nb", 0.0632, 0.5712, 0.3283], ["O", 0.1017, 0.6997, 0.4197], ["Nb", 0.3365, 0.8803, 0.2618], ["Ca", 0.6136, 0.3749, 0.1643], ["O", 0.2577, 0.2003, 0.6701], ["O", 0.9087, 0.2284, 0.7676], ["Ca", 0.1877, 0.316, 0.2521], ["Ca", 0.7839, 0.3388, 0.8863], ["Ca", 0.1903, 0.9954, 0.0305], ["O", 0.7393, 0.0154, 0.9291], ["Nb", 0.0239, 0.562, 0.0483], ["O", 0.6187, 0.2245, 0.8199], ["Ca", 0.5174, 0.8445, 0.5662], ["Ca", 0.3305, 0.0817, 0.8147], ["O", 0.8038, 0.3638, 0.2407], ["Ca", 0.0962, 0.3143, 0.8657], ["O", 0.4105, 0.1668, 0.9805], ["O", 0.6357, 0.5757, 0.2436], ["Ca", 0.7581, 0.6844, 0.1239], ["O", 0.1967, 0.3226, 0.0429], ["O", 0.0169, 0.9217, 0.0197], ["O", 0.6188, 0.1564, 0.086], ["O", 0.3667, 0.7206, 0.6477], ["Nb", 0.6443, 0.1674, 0.4519], ["Ca", 0.9179, 0.3705, 0.6108], ["O", 0.573, 0.2533, 0.3232], ["O", 0.6585, 0.7671, 0.6813], ["O", 0.1082, 0.4169, 0.6908], ["O", 0.1408, 0.7307, 0.7065], ["O", 0.3789, 0.7753, 0.3918], ["Ca", 0.7955, 0.5254, 0.3752], ["O", 0.4645, 0.5521, 0.4113], ["Ca", 0.9418, 0.07, 0.9119], ["Ca", 0.012, 0.8233, 0.5675], ["O", 0.0119, 0.2057, 0.2289], ["O", 0.7727, 0.2352, 0.5271], ["O", 0.9165, 0.6217, 0.2433], ["O", 0.4275, 0.7293, 0.1811], ["O", 0.8767, 0.6818, 0.7515], ["O", 0.265, 0.8839, 0.8638], ["O", 0.258, 0.2588, 0.4312], ["O", 0.1254, 0.6501, 0.1561], ["O", 0.3991, 0.6353, 0.924], ["Ca", 0.7948, 0.0677, 0.6627], ["O", 0.1807, 0.901, 0.2352], ["Ca", 0.4466, 0.8221, 0.9724], ["Ca", 0.2876, 0.6225, 0.4851], ["O", 0.4594, 0.4552, 0.0449], ["Ca", 0.4622, 0.1261, 0.1979], ["O", 0.8446, 0.7272, 0.4991], ["Ca", 0.4235, 0.3589, 0.4034], ["O", 0.3902, 0.9615, 0.6603], ["O", 0.3927, 0.0105, 0.3441], ["O", 0.7464, 0.0914, 0.3311], ["Ca", 0.3374, 0.0867, 0.5175], ["O", 0.3229, 0.4397, 0.5878], ["O", 0.2192, 0.503, 0.3277], ["Nb", 0.1973, 0.3212, 0.5806], ["O", 0.1407, 0.5646, 0.9373], ["O", 0.8558, 0.2108, 0.0375], ["O", 0.9203, 0.9366, 0.7641], ["O", 0.3833, 0.9497, 0.1152], ["Nb", 0.7744, 0.6612, 0.6296], ["O", 0.9465, 0.4151, 0.9897], ["O", 0.5085, 0.983, 0.8756], ["Ca", 0.3042, 0.5897, 0.0965], ["O", 0.7602, 0.5046, 0.5812], ["O", 0.1369, 0.1166, 0.8752], ["Ca", 0.9272, 0.1561, 0.4067], ["O", 0.1736, 0.942, 0.6], ["O", 0.5763, 0.5023, 0.7841], ["Nb", 0.5199, 0.6701, 0.3192], ["O", 0.6267, 0.7134, 0.9615], ["O", 0.5045, 0.2253, 0.541], ["Nb", 0.5998, 0.1045, 0.9295], ["O", 0.6383, 0.0159, 0.528]]}, "structure_after_r2scan": {"lattice_angstrom": [[11.533, 0.208, -0.253], [0.208, 11.149, -0.145], [-0.253, -0.145, 11.45]], "sites_fractional": [["Ca", 0.7883, 0.0481, 0.1425], ["O", 0.9191, 0.0018, 0.5093], ["O", 0.3637, 0.2912, 0.186], ["Nb", 0.5584, 0.5532, 0.9377], ["Ca", 0.0372, 0.7836, 0.855], ["Ca", 0.0579, 0.0896, 0.6693], ["Nb", 0.9159, 0.3182, 0.1403], ["Ca", 0.7609, 0.8132, 0.8712], ["O", 0.9853, 0.4753, 0.4368], ["O", 0.0425, 0.243, 0.5368], ["O", 0.0295, 0.4411, 0.1827], ["Ca", 0.7693, 0.8972, 0.3959], ["O", 0.6219, 0.7548, 0.4147], ["Nb", 0.3554, 0.3263, 0.0128], ["O", 0.6873, 0.471, 0.0175], ["Ca", 0.4784, 0.3413, 0.7007], ["Ca", 0.9996, 0.8165, 0.1781], ["O", 0.3424, 0.3646, 0.85], ["Ca", 0.2568, 0.5546, 0.7661], ["Nb", 0.2762, 0.8456, 0.6976], ["O", 0.8054, 0.8624, 0.1993], ["O", 0.9162, 0.6794, 0.011], ["Nb", 0.0602, 0.5702, 0.3337], ["O", 0.1084, 0.7028, 0.4208], ["Nb", 0.3372, 0.8807, 0.2624], ["Ca", 0.6201, 0.3676, 0.1723], ["O", 0.2514, 0.2004, 0.6665], ["O", 0.9099, 0.2306, 0.7642], ["Ca", 0.1804, 0.3122, 0.2436], ["Ca", 0.7744, 0.3454, 0.8759], ["Ca", 0.1894, 0.9928, 0.0302], ["O", 0.7471, 0.0105, 0.9272], ["Nb", 0.0276, 0.5588, 0.0395], ["O", 0.6135, 0.2207, 0.8204], ["Ca", 0.5243, 0.8468, 0.5717], ["Ca", 0.3292, 0.0895, 0.8193], ["O", 0.8073, 0.36, 0.2479], ["Ca", 0.094, 0.3212, 0.8631], ["O", 0.4118, 0.1675, 0.9845], ["O", 0.637, 0.5726, 0.2466], ["Ca", 0.7584, 0.6763, 0.1316], ["O", 0.2023, 0.3806, 0.0387], ["O", 0.0187, 0.9185, 0.0144], ["O", 0.6212, 0.1507, 0.0882], ["O", 0.376, 0.7203, 0.6477], ["Nb", 0.6396, 0.1675, 0.4506], ["Ca", 0.9149, 0.3729, 0.6148], ["O", 0.565, 0.2551, 0.3229], ["O", 0.669, 0.7763, 0.6928], ["O", 0.1043, 0.4195, 0.6911], ["O", 0.1509, 0.7319, 0.7006], ["O", 0.385, 0.7785, 0.3957], ["Ca", 0.7979, 0.5338, 0.3816], ["O", 0.4639, 0.544, 0.4061], ["Ca", 0.9434, 0.0733, 0.9074], ["Ca", 0.0205, 0.8282, 0.561], ["O", 0.0048, 0.1976, 0.2146], ["O", 0.7664, 0.2383, 0.5266], ["O", 0.9133, 0.6318, 0.2605], ["O", 0.4243, 0.7237, 0.1848], ["O", 0.8834, 0.6737, 0.7625], ["O", 0.2719, 0.8883, 0.862], ["O", 0.2454, 0.2538, 0.4287], ["O", 0.121, 0.6427, 0.158], ["O", 0.4, 0.6285, 0.9231], ["Ca", 0.7999, 0.0591, 0.6568], ["O", 0.1818, 0.9017, 0.2348], ["Ca", 0.4459, 0.8214, 0.9712], ["Ca", 0.2928, 0.6242, 0.4824], ["O", 0.4648, 0.4502, 0.0525], ["Ca", 0.4649, 0.1194, 0.1911], ["O", 0.8517, 0.7335, 0.5084], ["Ca", 0.4078, 0.3532, 0.3976], ["O", 0.3937, 0.9645, 0.6653], ["O", 0.3957, 0.0153, 0.3415], ["O", 0.7391, 0.0908, 0.3288], ["Ca", 0.3338, 0.083, 0.5165], ["O", 0.3134, 0.4405, 0.588], ["O", 0.2143, 0.4927, 0.3345], ["Nb", 0.1884, 0.3226, 0.5754], ["O", 0.1307, 0.5868, 0.925], ["O", 0.8403, 0.2186, 0.0275], ["O", 0.9387, 0.9397, 0.7543], ["O", 0.377, 0.945, 0.1153], ["Nb", 0.7836, 0.6702, 0.6342], ["O", 0.9473, 0.4125, 0.9825], ["O", 0.5136, 0.9778, 0.8823], ["Ca", 0.2984, 0.5913, 0.0877], ["O", 0.7612, 0.5134, 0.5811], ["O", 0.1403, 0.1264, 0.8868], ["Ca", 0.918, 0.1627, 0.4009], ["O", 0.1799, 0.9448, 0.5954], ["O", 0.5873, 0.4872, 0.7951], ["Nb", 0.52, 0.6643, 0.3237], ["O", 0.6245, 0.708, 0.9672], ["O", 0.4998, 0.2231, 0.5367], ["Nb", 0.6054, 0.1009, 0.9298], ["O", 0.6422, 0.0125, 0.5235]]}, "run_times": ["r²SCAN and HSE06 on the channel's crystal in our DFT code (8 atoms): 85 s on 16 vCPUs (Intel Xeon).", "melt and quench of the insulator on the channel with PET-MAD, 10 runs (232 atoms): 438 to 1,785 s each on 16 vCPUs (AMD EPYC, Intel Xeon).", "r²SCAN relaxation of the stack in our DFT code, 10 runs (232 atoms): 177 to 424 s each on 16 vCPUs (AMD EPYC, Intel Xeon).", "melt, quench and vibrations of the glass with PET-MAD, on its energy's gradient, 6 runs (98 atoms): 3,261 to 3,719 s each on 4 vCPUs (AMD EPYC).", "r²SCAN relaxation of the glass in our DFT code, 6 runs (98 atoms): 127 to 313 s each on 16 vCPUs (AMD EPYC).", "levels of the glass in our DFT code, once with HSE06 and twice with dielectric-dependent PBE0, 6 runs (98 atoms): 190 to 422 s each on 16 vCPUs (AMD EPYC, Intel Xeon)."]}